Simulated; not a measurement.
{"formula": "BaLaAuSe3", "space_group": "P2_1/m", "property": "refractive index and optical absorption", "method": {"name": "r²SCAN+rVV10 by independent particles, moved to HSE06's gap, without excitons, local fields, phonons or spin–orbit coupling", "program": "dft", "known_error": "In our tests on 54 crystals with direct gaps over 1.2 eV, it missed the refractive index measured below the gap by 3% on average, while Abbe numbers were about a quarter too high, and absorption near the edge was often only half the measured."}, "notes": ["If p, d or f levels of Au form a band edge, spin–orbit coupling mixes them, which can brighten a weak or forbidden transition, though not one that parity forbids, and can shrink the spread between polarisations. r²SCAN+rVV10 misplaces the f levels of La, so the transitions from or to them are unreliable.", "The onsets share the error of HSE06's gap. In our tests on 150 semiconductors to which it gave 1 to 4 eV, HSE06 missed the measured gap by 0.3 eV on average, and was up to about 1 eV too narrow in ionic ones.", "Coordinates of k are in the reciprocal axes of the conventional cell."], "caution": "Some of these results are doubtful; see the notes after them.", "values": {"refractive_index_at_long_wavelengths": 2.63, "electronic_permittivity": 6.91, "refractive_index_at_589_nm": 2.98, "refractive_index_at_589_nm_by_polarisation": {"along b": 2.95, "along c": 2.93, "perpendicular to the bc plane": 3.09}, "birefringence_at_long_wavelengths": 0.112, "birefringence_at_589_nm": 0.156, "abbe_number": null, "onset_of_direct_absorption_at_1_per_μm_eV": 1.54, "onset_above_band_gap_eV": 0.13, "onset_of_direct_absorption_at_10_per_μm_eV": 3.03, "direct_absorption_at_589_nm_per_μm": 4.5, "efficiency_of_an_ideal_solar_cell_0.5_μm_thick_by_direct_absorption_percent": 26.1}, "structure": {"cell": {"a": 8.909, "b": 4.311, "c": 9.506, "beta": 103.89}, "sites": [["Ba", "2e", 0.1907, 0.25, 0.2395], ["La", "2e", 0.6766, 0.25, 0.1694], ["Au", "2e", 0.0975, 0.25, 0.5863], ["Se", "2e", 0.0977, 0.25, 0.8658], ["Se", "2e", 0.5629, 0.25, 0.8409], ["Se", "2e", 0.7598, 0.25, 0.4899]], "relaxed_in": "r²SCAN+rVV10", "starting_structure": "a calculated one from the Open Quantum Materials Database"}, "ground_state": {"method": "r²SCAN+rVV10", "program": "dft", "energy_above_hull_meV_per_atom": 53, "magnetic_order": "none"}, "notes_on_the_results": {"notes": ["Every transition is moved up by 0.44 eV, which makes the least direct gap 1.44 eV, as in HSE06. The band gap in HSE06 is 1.42 eV, and without phonons nothing is absorbed between the two.", "The transition across r²SCAN+rVV10's least direct gap, at the zone-boundary point k = (0, 0, 0.5), is weak: its Kane energy 2|p|²/m is 0.02 eV, as a mean over polarisations. The first transition at that point whose mean Kane energy is 1 eV or more lies 0.68 eV higher.", "Some polarisation reaches 1 per μm at 1.50 eV, and at 2.31 eV all of them do, a spread of 0.81 eV. The first polarisation lies along b and the last along c, 90° apart.", "Up to 8 eV, the mean ε₂, smoothed by 0.1 eV, has peaks of 7.9 at 4.2 eV and 9.0 at 7.1 eV.", "Light of 589 nm lies above the direct gap, so the index there is the real part of a complex one, which we haven't tested and which can change fast with the wavelength. The mean index rises by 0.0993 from 656 to 486 nm, for an Abbe number of 19.9, which doesn't count, since the crystal absorbs at or near those wavelengths.", "Sunlight (AM1.5G) offers 32.2 mA/cm² above the band gap of 1.42 eV, of which a film 500 nm thick on a mirror, with no reflection at its front, absorbs 25.4. With only the radiative loss of a perfect absorber with that gap, a film's efficiency would be 26.1%.", "The remaining notes are on the crystal's structure and ground state.", "The crystal's relaxation moved far from the starting structure.", "Another structure of this formula, one built by analogy with a form of BaGdAuSe₃, in space group Cmcm, lies 44 meV per atom below the crystal.", "At its size, the gap in r²SCAN+rVV10 is typically 20 to 40% too narrow, by our tests, and can be under half the real one."]}, "run_times": {"this_property": ["HSE06 single point with band energies (12 atoms, 48 k-points, bands at 2 k-points): 60 s on 16 vCPUs (Intel Xeon).", "r²SCAN+rVV10 single point with independent-particle optics (12 atoms, 90 k-points, 45-point k-mesh for the optics, 185 bands, k·p interpolation between the k-points): 34 s on 16 vCPUs (Intel Xeon).", "r²SCAN+rVV10 single point with independent-particle optics (12 atoms, 90 k-points, 1 k-point for the optics, 54 empty bands): 35 s on 16 vCPUs (Intel Xeon).", "Together these used 34 vCPU-minutes."]}}